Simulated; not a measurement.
{"formula": "Ti3VN4", "space_group": "Pm-3m", "property": "relaxed structure and formation energy", "method": {"name": "r²SCAN", "program": "dft", "known_error": "On magnetic metals in our tests, it missed measured formation enthalpies by 0.08 eV per atom and volumes by 2% on average. Its competing phases and elements may have used one too. Put on one zero, their energies agreed within 0.13 meV per atom in nine of ten, but about one magnetic run in fifty ended in another state."}, "notes": ["A learned potential took the relaxation's first steps, and DFT finished it. No distortion of lower symmetry was looked for, except any that an order of spins or orbitals brings, so the crystal may be unstable against one.", "The hull is built from a list of measured and predicted phases of these elements, in the same method. Most of those were relaxed by a learned potential and then loosely by DFT, which in a few left the potential's cell as it was.", "In our tests the cohesive energies of 22 transition metals missed by 0.4 eV per atom on average, and a compound carries its elements' errors in proportion.", "The states at the Fermi level are averaged over about 0.1 eV.", "A label such as N1 counts that element's sites, in the structure's order.", "The formation energy is relative to ω-Ti (lower in r²SCAN than its usual form), bcc V and N₂ molecules.", "Our list of phases has no other structure of this formula, so none was compared.", "r²SCAN can give a metal moments that are too large, or that the real one lacks, and can choose the wrong order."], "values": {"formation_energy_eV_per_atom": -1.795, "energy_above_hull_meV_per_atom": 1, "cohesive_energy_eV_per_atom": 6.53, "band_gap_eV": 0.0, "states_at_fermi_level_per_eV_per_atom": 0.29, "unenhanced_sommerfeld_coefficient_mJ_per_K2_per_mol_of_atoms": 0.69, "density_g_per_cm3": 5.54, "volume_Å3_per_atom": 9.39, "magnetic_order": "antiferromagnetic", "kind_of_order_is_decided_in_this_method": true, "net_moment_μB_per_formula_unit": 0.0, "dimensions_of_bonding": 3, "is_polar": false, "nearest_neighbours_Å": {"Ti–N": 2.11, "V–N": 2.11}, "neighbours": {"Ti": "6 N at 2.11 Å, 8 Ti at 2.98 Å and 4 V at 2.98 Å [TiN₆ octahedron]", "V": "6 N at 2.11 Å and 12 Ti at 2.98 Å [VN₆ octahedron]", "N1": "6 Ti at 2.11 Å", "N2": "4 Ti at 2.11 Å and 2 V at 2.11 Å"}, "lowest_mixture_of_other_formulas": [{"formula": "TiN", "space_group": "Fm-3m", "share_of_atoms": 0.75, "formation_energy_eV_per_atom": -1.943, "structure_is_from": "the Materials Project"}, {"formula": "VN", "space_group": "P-6m2", "share_of_atoms": 0.25, "formation_energy_eV_per_atom": -1.355, "structure_is_from": "the Materials Project"}], "energy_above_that_mixture_meV_per_atom": 1}, "structure": {"cell": {"a": 4.22}, "sites": [["Ti", "3c", 0, 0.5, 0.5], ["V", "1a", 0, 0, 0], ["N", "1b", 0.5, 0.5, 0.5], ["N", "3d", 0.5, 0, 0]], "relaxed_in": "r²SCAN", "before_relaxation": {"source": "an ordered model of a disordered alloy, made by putting other elements into a structure from the Materials Project or the Crystallography Open Database and relaxing it with the learned potential PET-OMat", "space_group": "Pm-3m", "cell": {"a": 4.223}, "sites": [["Ti", "3c", 0, 0.5, 0.5], ["V", "1a", 0, 0, 0], ["N", "1b", 0.5, 0.5, 0.5], ["N", "3d", 0.5, 0, 0]]}}, "notes_on_the_results": {"notes": ["Its electrons could fill whole bands, but these overlap the next by at least 1.86 eV."]}, "run_times": {"relaxation_and_ground_state": ["The learned potential PET-OMat, first guess at the structure, which DFT may not use (8 atoms): 11 s on 4 vCPUs (AMD EPYC).", "r²SCAN single point (8 atoms, 128 k-points, spin-polarised): 8 s on 4 vCPUs (Intel Xeon 6975P-C).", "r²SCAN relaxation, 6 runs (spin-polarised): from 9 s (8 atoms, 500 k-points, 5 steps) to 51 s (16 atoms, 7×7×7 k-mesh, 7 steps) on 4 vCPUs (Intel Xeon 6975P-C), summing to 2.9 min.", "r²SCAN single point, 24 runs: from 4 s (8 atoms, 686 k-points, light settings) to 40 s (16 atoms, 432 k-points, spin-polarised, light settings) on 4 vCPUs, summing to 4.5 min.", "r²SCAN single point with band energies (16 atoms, 9×9×9 k-mesh, bands at 68 k-points, spin-polarised): 54 s on 4 vCPUs (Intel Xeon Platinum 8488C).", "Together these used 34 vCPU-minutes."]}}